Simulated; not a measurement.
{"what": "The least recoil energy that knocks Cl off a surface, as in sputtering and in the ion step of plasma atomic layer etching", "surface": "Si(111), with one H on each top Si atom, then modified (added HCl: 4 in the cell, or 3.5 per nm²)", "kick": "It's given to the Cl atom, along the outward normal.", "series": "Other records change the material, its ending, the modifier, its coverage, the kicked atoms or the angle.", "method": "Born–Oppenheimer molecular dynamics in plane-wave PAW DFT, with r²SCAN in VASP, a cutoff of 400 eV and no dipole correction. It has a shifted 2×2 mesh, Gaussian smearing of 0.08 eV, whose free energy it follows, and the PAW files Cl, H and Si.", "search": "The kicked atoms are given one common velocity, and the rest start still, at 0 K. Velocity Verlet moves them on VASP's forces, with no thermostat and a time step that keeps each move under about 0.1 Å. As bonds stretch, the electrons are solved again from spin-polarised starts, and a lower state is taken. A trial near the threshold then goes back to about where that state became the lower. The energy that it still gains is added to the outward motion of the kicked atoms and their ligands. A trial ends once the leading atom has turned back, or has come clear, with whatever it carries, by 2.5 Å more than the covalent radii's sum and at least 4 Å, or by 0.8 Å less once it's over the whole slab and pulled by under 0.2 eV/Å. One that does neither in 1.6 ps or 700 steps, or that nears the slab's next image, counts as not leaving. One that is clear counts as leaving if it has energy to spare. That is its kinetic energy along the normal, less the binding that remains and the numerical drift of the total energy, of which a hot molecule, or one with atoms that weren't kicked, is charged only its rise's share. The binding comes from the slab and the fragment calculated apart, each neutral and as it stands. Kicks are tried until one that takes it off and one that doesn't lie within 6%. That assumes that a stronger kick never does less, which can fail where the atom runs into others or can take them with it. Where that seemed likely, a weaker kick was tried too.", "limits": "This is one site and one direction, and counts only the first flight. What leaves is taken to be neutral, and the electrons stay in their lowest state that was found. Their total spin is free to change, which a real flight may be too quick for, and would then cost more. There are no vibrations, which would spread the threshold, and no spin–orbit coupling, which would lower it for a heavy open-shell atom. It isn't the ion energy at which sputtering begins, since an ion passes on only part of its energy, and that has to be turned outwards.", "check_against_measurements": "Three thresholds in r²SCAN were checked against electron-beam damage. A threshold's largest part is the energy to free an atom, which was checked by 24 elements' cohesive energies, without zero-point or spin–orbit terms. In r²SCAN those are a mean of 0.36 eV (6%) off, and the differences between elements 0.51 eV (25%), of which 94% have the right sign. The three thresholds meet the marks that were set beforehand, but those differences miss theirs, of 20%, so a comparison between elemental solids is rough. Its bonds to other elements weren't checked.", "slab": "Cl₄H₂₂Si₅₄, over 115 Å². The slab was cut from the bulk crystal, with 3 bilayers and an H-capped back. The lowest bilayer and its H are held. The modified layer is the lowest, in r²SCAN+rVV10 in our DFT code, of those that learned potentials proposed after 6,806 trial structures. A plasma leaves a layer that is less ordered, and often thicker. Its lattice is r²SCAN+rVV10's, from our DFT code. Its free atoms were relaxed in r²SCAN in VASP, to a largest force of 0.04 eV/Å.", "threshold_in_r²SCAN": {"eV": 4.07, "between_eV": [4.048, 4.271], "found": "where the spare energy vanishes, by interpolation", "the_Cl_leaves_just_above_it_as": "Cl₃Si"}, "the_kicked_atoms": {"about": "In r²SCAN, before the kick. Bonds are judged by distance, up to 1.25 times the covalent radii's sum, but none is counted between a compound's cations, and only one for an H on a non-metal. Bader's charges scatter by about 0.1 e between like atoms, and divide a bond between the host's own atoms unreliably.", "kicked_mass_Da": 35.5, "depth_of_the_Cl_under_the_highest_atom_Å": 0.0, "bonds_to_the_rest_Å": {"Cl–Si": [2.04]}, "Bader_charges_e": {"the_kicked_Cl": -0.73, "mean_of_the_atoms_that_hold_it": {"Si": 1.9}}, "the_slab's_gap_on_these_k_points_eV": 1.58}, "frozen_removal_energy": {"about": "The energy to take the kicked atoms far away with every atom frozen, theirs and the slab's, as single points on the r²SCAN structure. The slab and the free atoms are each neutral, and each the lowest that a few starting spins led to. The other methods start from r²SCAN's electronic states, and only rVV10 has long-range dispersion. Nothing relaxes, so it's more than a desorption energy.", "eV": {"r²SCAN": 4.39, "r²SCAN+rVV10": 4.49, "PBEsol": 4.66, "RPBE": 4.07, "HSE06": 4.38}, "the_methods": "agree that it costs energy", "spread_eV": 0.59, "spread_%_of_r²SCAN's": 13.5, "moments_in_r²SCAN_μB": {"free Cl": 1, "the slab that is left": 1.0}}, "trials_in_r²SCAN": [{"kick_eV": 3.441, "outcome": "the Cl turned back", "after_fs": 135, "steps_calculated": 62, "highest_rise_Å": 2.08, "drift_of_the_total_energy_%_of_the_kick": 0.5}, {"kick_eV": 4.048, "outcome": "Cl₃Si comes clear, but would fall back", "after_fs": 631, "steps_calculated": 292, "highest_rise_Å": 3.81, "kinetic_energy_along_the_normal_eV": 0.04, "binding_that_remains_eV": 0.04, "spare_eV": -0.01, "gained_by_changes_of_spin_state_eV": 0.02, "drift_of_the_total_energy_%_of_the_kick": 2.6}, {"kick_eV": 4.271, "outcome": "Cl₃Si leaves", "after_fs": 404, "steps_calculated": 191, "highest_rise_Å": 3.53, "kinetic_energy_along_the_normal_eV": 0.17, "binding_that_remains_eV": 0.04, "spare_eV": 0.13, "gained_by_changes_of_spin_state_eV": 0.01, "drift_of_the_total_energy_%_of_the_kick": 0.2}, {"kick_eV": 4.506, "outcome": "Cl₃Si leaves", "after_fs": 309, "steps_calculated": 146, "highest_rise_Å": 3.43, "kinetic_energy_along_the_normal_eV": 0.31, "binding_that_remains_eV": 0.05, "spare_eV": 0.26, "gained_by_changes_of_spin_state_eV": 0.02, "drift_of_the_total_energy_%_of_the_kick": -0.1}, {"kick_eV": 5.015, "outcome": "Cl₃Si leaves", "after_fs": 248, "steps_calculated": 119, "highest_rise_Å": 3.23, "kinetic_energy_along_the_normal_eV": 0.49, "binding_that_remains_eV": 0.05, "spare_eV": 0.42, "gained_by_changes_of_spin_state_eV": 0.02, "drift_of_the_total_energy_%_of_the_kick": 1.0}, {"kick_eV": 5.582, "outcome": "Cl₃Si leaves", "after_fs": 233, "steps_calculated": 115, "highest_rise_Å": 3.26, "kinetic_energy_along_the_normal_eV": 0.61, "binding_that_remains_eV": 0.1, "spare_eV": 0.48, "gained_by_changes_of_spin_state_eV": 0.01, "drift_of_the_total_energy_%_of_the_kick": 1.6}, {"kick_eV": 6.107, "outcome": "Cl₃Si leaves", "after_fs": 205, "steps_calculated": 105, "highest_rise_Å": 3.39, "kinetic_energy_along_the_normal_eV": 0.69, "binding_that_remains_eV": 0.05, "spare_eV": 0.61, "gained_by_changes_of_spin_state_eV": 0.02, "drift_of_the_total_energy_%_of_the_kick": 1.4}, {"kick_eV": 6.443, "outcome": "Cl₃Si leaves", "after_fs": 197, "steps_calculated": 106, "highest_rise_Å": 3.51, "kinetic_energy_along_the_normal_eV": 0.74, "binding_that_remains_eV": 0.33, "spare_eV": 0.37, "gained_by_changes_of_spin_state_eV": 0.02, "drift_of_the_total_energy_%_of_the_kick": 1.7}], "the_slowest_flight_that_left": {"about": "In r²SCAN, after the kick of 4.271 eV. The rise, the kinetic energy and the pull are along the normal, for the centre of mass of the kicked atoms with any ligands that hung on them, less any that have broken away. Their moment is that within the PAW spheres, which hold only part of it.", "columns": ["fs", "rise_Å", "kinetic_energy_eV", "the_cell's_potential_energy_eV", "pull_back_eV_per_Å", "moment_μB"], "rows": [[10.65, 0.5, 3.71, 0.5, 1.92, 0.0], [23.34, 1.02, 2.53, 1.29, 2.45, 0.0], [38.74, 1.51, 1.28, 1.92, 2.64, 0.0], [71.74, 2.01, 0.06, 2.58, 0.72, 0.0], [124.54, 2.51, 0.04, 3.04, 1.43, 0.08], [210.34, 3.0, 0.07, 3.1, -0.9, 0.08], [293.94, 3.5, 0.06, 3.24, 1.84, 0.12]], "hardest_pull_eV_per_Å": 2.69, "at_a_rise_of_Å": 1.72, "as_Cl₃Si_comes_clear": {"angle_from_the_normal_deg": 26, "kinetic_energy_of_its_sideways_motion_eV": 0.04, "kinetic_energy_of_its_rotation_and_vibration_eV": 0.52, "kinetic_energy_of_the_slab_eV": 0.16, "largest_move_of_an_atom_of_the_slab_Å": 0.4}}, "least_energy_of_a_particle_that_could_give_the_kick": {"about": "By the kinematics of one elastic head-on collision, from the r²SCAN threshold. They hold only for one direct hit from behind the atom, as by an electron that has crossed a thin foil, and aren't thresholds for a plasma's ions.", "an_ion_eV": {"He": 11.2, "Ne": 4.4, "Ar": 4.08, "Kr": 4.87, "Xe": 6.08}, "an_electron_keV": 62.0}, "tests_of_the_method": {"The frozen removal energy in r²SCAN on a Γ-centred 3×3 mesh": {"eV": 4.39, "difference_eV": 0.0, "difference_%": 0.0}, "The whole search in PBEsol, on the slab relaxed in it at the same lattice": {"eV": 4.37, "difference_eV": 0.3, "difference_%": 7.4, "between_eV": [4.304, 4.441]}, "The whole search in RPBE, on the slab relaxed in it at the same lattice": {"eV": 3.35, "difference_eV": -0.72, "difference_%": -17.7, "between_eV": [3.258, 3.445]}}, "structure": {"about": "In Å, with atoms counted from 0.", "cell": [[11.531, 0.0, 0.0], [-5.766, 9.986, 0.0], [0.0, 0.0, 26.0]], "symbols": ["Si", "Si", "Si", "Si", "Si", "Si", "Si", "Si", "Si", "Si", "Si", "Si", "Si", "Si", "Si", "Si", "Si", "Si", "H", "H", "H", "H", "H", "H", "H", "H", "H", "Si", "Si", "Si", "Si", "Si", "Si", "Si", "Si", "Si", "Si", "Si", "Si", "Si", "Si", "Si", "Si", "Si", "Si", "Si", "Si", "Si", "Si", "Si", "Si", "Si", "Si", "Si", "Si", "Si", "Si", "Si", "Si", "Si", "Si", "Si", "Si", "H", "H", "Cl", "H", "H", "Cl", "Cl", "H", "Cl", "H", "H", "H", "H", "H", "H", "H", "H"], "positions": [[1.922, 7.767, 3.496], [5.766, 1.11, 3.496], [3.844, 4.438, 3.496], [5.766, 7.767, 3.496], [9.609, 1.11, 3.496], [7.687, 4.438, 3.496], [-1.922, 7.767, 3.496], [1.922, 1.11, 3.496], [0.0, 4.438, 3.496], [0.0, 6.658, 4.28], [3.844, 0.0, 4.28], [1.922, 3.329, 4.28], [3.844, 6.658, 4.28], [7.687, 0.0, 4.28], [5.766, 3.329, 4.28], [-3.844, 6.658, 4.28], [0.0, 0.0, 4.28], [-1.922, 3.329, 4.28], [1.922, 7.767, 2.0], [5.766, 1.11, 2.0], [3.844, 4.438, 2.0], [5.766, 7.767, 2.0], [9.609, 1.11, 2.0], [7.687, 4.438, 2.0], [-1.922, 7.767, 2.0], [1.922, 1.11, 2.0], [0.0, 4.438, 2.0], [3.828, 6.651, 6.627], [7.695, 0.006, 6.635], [5.754, 3.332, 6.634], [-3.845, 6.665, 6.634], [-5.766, 9.967, 6.612], [-1.919, 3.338, 6.619], [-0.007, 6.67, 6.625], [3.854, 0.008, 6.642], [1.928, 3.315, 6.638], [1.898, 5.537, 7.401], [0.012, 8.887, 7.435], [3.849, 2.216, 7.478], [5.757, 5.554, 7.409], [3.849, 8.867, 7.415], [7.69, 2.239, 7.393], [-1.919, 5.552, 7.408], [-3.839, 8.891, 7.42], [-0.005, 2.194, 7.361], [5.751, 5.561, 9.76], [3.898, 8.806, 9.76], [7.708, 2.336, 9.729], [-1.929, 5.589, 9.751], [-3.836, 8.88, 9.77], [-0.137, 5.002, 13.074], [1.87, 5.538, 9.746], [0.038, 8.887, 9.796], [3.884, 2.213, 9.87], [3.806, 4.477, 10.517], [1.959, 7.748, 10.534], [5.877, 1.133, 10.561], [7.673, 4.513, 10.532], [5.801, 7.743, 10.55], [6.353, 0.977, 12.862], [-0.056, 4.635, 10.756], [-1.918, 7.784, 10.508], [2.189, 0.931, 10.877], [-0.009, 2.137, 8.847], [9.76, 0.203, 10.274], [3.653, 4.691, 12.582], [7.676, 4.5, 12.022], [-1.973, 7.724, 11.995], [5.997, 2.652, 13.961], [8.366, 0.605, 13.026], [2.706, 0.584, 12.231], [5.382, -0.569, 13.779], [-0.159, 3.171, 10.565], [8.991, 1.782, 10.212], [1.964, 7.705, 12.02], [0.614, 3.926, 13.762], [0.918, 1.664, 11.059], [5.798, 7.737, 12.042], [0.425, 6.32, 13.445], [-1.558, 4.95, 13.501]], "held_atoms": [0, 1, 2, 3, 4, 5, 6, 7, 8, 9, 10, 11, 12, 13, 14, 15, 16, 17, 18, 19, 20, 21, 22, 23, 24, 25, 26], "kicked_atoms": [68], "direction_of_the_kick": [0, 0, 1], "moves_of_over_0.2_Å_by_the_end_of_the_trial_at_4.271_eV": {"Si 50": [0.02, 0.22, -0.05], "Si 59": [0.01, -0.81, 3.79], "Cl 68": [1.54, -3.86, 3.18], "Cl 69": [-0.84, 1.12, 3.03], "Cl 71": [0.08, -0.14, 1.13], "H 74": [0.19, -0.04, 0.13], "H 75": [0.13, 0.38, 0.05], "H 78": [-0.09, 0.29, -0.19]}}, "run_times": ["r²SCAN relaxation in VASP (80 atoms): 433 s on 32 vCPUs (AMD EPYC).", "single point in VASP (r²SCAN), 11 runs (76 to 80 atoms): 114 to 400 s each on 32 vCPUs (AMD EPYC, Intel Xeon).", "single points of a free atom or molecule in VASP, in several spin states (r²SCAN), 8 runs (1 to 4 atoms): 31 to 64 s each on 16 vCPUs (AMD EPYC, Intel Xeon).", "a leg of a r²SCAN trajectory in VASP, 29 runs (80 atoms): 316 to 4,895 s each on 32 vCPUs (AMD EPYC, Intel Xeon).", "PBEsol relaxation in VASP (80 atoms): 195 s on 32 vCPUs (AMD EPYC).", "a leg of a PBEsol trajectory in VASP, 13 runs (80 atoms): 255 to 4,564 s each on 32 vCPUs (AMD EPYC, Intel Xeon).", "single point in VASP (PBEsol), 4 runs (76 atoms): 114 to 204 s each on 32 vCPUs (AMD EPYC).", "single points of a free atom or molecule in VASP, in several spin states (PBEsol), 4 runs (4 atoms): 29 to 40 s each on 16 vCPUs (AMD EPYC, Intel Xeon).", "RPBE relaxation in VASP (80 atoms): 428 s on 32 vCPUs (Intel Xeon).", "a leg of a RPBE trajectory in VASP, 5 runs (80 atoms): 1,152 to 4,178 s each on 32 vCPUs (AMD EPYC, Intel Xeon).", "single point in VASP (RPBE), 3 runs (76 atoms): 141 to 159 s each on 32 vCPUs (AMD EPYC, Intel Xeon).", "single points of a free atom or molecule in VASP, in several spin states (RPBE), 3 runs (4 atoms): 25 to 33 s each on 16 vCPUs (AMD EPYC, Intel Xeon).", "single points in VASP (r²SCAN, r²SCAN+rVV10, PBEsol, RPBE), 2 runs (79 to 80 atoms): 117 to 227 s each on 32 vCPUs (AMD EPYC).", "single points of a free atom or molecule in VASP, in several spin states (r²SCAN, r²SCAN+rVV10, PBEsol, RPBE) (1 atoms): 41 s on 16 vCPUs (AMD EPYC).", "r²SCAN single point in VASP, with Bader's charges by critic2 (80 atoms): 98 s on 32 vCPUs (Intel Xeon).", "single points in VASP (r²SCAN, HSE06), 2 runs (79 to 80 atoms): 904 to 1,232 s each on 32 vCPUs (AMD EPYC, Intel Xeon).", "single points of a free atom or molecule in VASP, in several spin states (r²SCAN, HSE06) (1 atoms): 42 s on 16 vCPUs (Intel Xeon)."]}